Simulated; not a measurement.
{"series": "Guests put into the same voids of amorphous Ti₄₂C₁₇N₄₁, in which only the guest changes", "guest": "Sb", "host": "amorphous Ti₄₂C₁₇N₄₁", "what": "One extra Sb atom, put in turn into each cell's roomiest void and the roomiest that lies 4.5 Å or more from that, and the lowest way that was found out of the place in which it comes to rest. That can be the site of a host atom, which it has pushed away. These are single hops, often uphill or with neighbours moving too, and not a path across the film.", "method": "Plane-wave PAW DFT in our DFT code, in neutral cells at the host's own lattice, with a Gaussian smearing of 0.1 eV and no vibrational terms. r²SCAN relaxed the atoms to about 0.025 eV/Å, and ran climbing-image elastic bands to 0.06, at the one k-point (¼, ¼, ¼) and without the program's default test that a top has only one unstable direction. Its energies are single points with a search for lower electronic states, on a shifted 2×2×2 mesh, with a smooth cutoff centred on 510 eV, and are extrapolated to no smearing. PBEsol and RPBE have the same structures, scaled to the host's volume in that functional, with no relaxation or search of their own, so a very low barrier can come out negative. They start from r²SCAN's state, or for a foreign guest from V to Ni afresh, with a moment on it.", "search": "The learned potential PET-MAD-S 1.6 let the guest fall, up to six times, to any lower state that it found within 2 Å or behind a barrier under 0.3 eV. It then pulled it in up to 16 directions until it rested in a well 2 Å or more away, and relaxed up to six of those paths. r²SCAN ran up to four of the lowest. From r²SCAN's start, another learned potential then made bands to up to 32 points around the guest, and r²SCAN ran up to three of the lowest. Where r²SCAN met a lower start, both searches proposed again from there, for up to six rounds in all. r²SCAN's lowest band from the last start that moves the guest 1.8 Å or more is given, with any that ends in a well preferred. In 2 of the voids a like guest's result pointed to a much lower path or site, so its path, or its whole structure with this guest in its place, was tried too, with more rounds from any lower start. ", "definitions": "The solution energy is the cell's with the guest, less the host's and that of an atom of the guest's element. Where the host relaxed to a lower state once the guest was taken out, that state is the reference (host_settled_by_eV). The barrier is the path's top over its start, and the top over the element is the sum of those two. Any settling of the glass along the path counts in its top and end. An element's reference is its crystal, relaxed in each functional: rhombohedral Sb. A rate is (kT/h) exp(−barrier/kT), with that prefactor assumed, for a guest that is already at the start. It ignores the hop back, and so is no rate of diffusion. Neighbours lie within 0.45 Å of the sum of the two covalent radii. Charges and volumes are Bader's, and are null where the program warned of unstable basins at or beside the guest, and for Be, whose charges proved erratic. Moments are Hirshfeld's, and in a host that is otherwise no magnet a small one on the cell alone may be an artefact. atoms_near lists those within 3.6 Å of the guest, by their x, y and z from it in Å. band is at the one k-point, and gives each image's distance of the guest from its start in Å, and its energy in eV. Of the other bands, an unfinished one was usually stopped as too high, so its top is no saddle, and one to no well ends under 0.05 eV below its top. band's_warnings are the program's own codes. estimated_change_at_a_relaxed_volume_eV comes from the pressures and the bulk modulus, and isn't included in any value.", "lab_check": "This missed its check. It rests on three loose measurements of Cu's activation energy, with a mark of 25% on average. The last probably includes the energy of solution, and our mean top over the element is 58% under it. We found no value that we could use for amorphous Ta–N, Ta–Si–N, Ti–Si–N, W–N or a carbide. In 32 scored cases in metallic glasses the same barrier was on average 53% off, and too low in all. So these single hops' barriers and rates shouldn't be taken for those of long-range diffusion. No solution energy was checked.", "known_errors": "Sites differ, so in nitrides and carbides a case's mean solution energy has a standard error of about 0.24 eV (34% of its typical size), and its mean barrier one of 0.23 eV (18%). In other hosts those are 0.16 eV (26%) and 0.18 eV (16%). A missed path leaves a barrier too high, and a missed site leaves a solution energy too high and usually its barrier too low. A settling of the glass that no run exposed counts as binding, and leaves a solution energy too low. The later rounds of the search lowered the first round's top by over 0.1 eV in 161 of 791 voids. In 5% of hops the motion across the top is chiefly the host's, so the barrier of the guest's own step may differ. In 15 cases, a search twice as hard from another seed moved 90 solution energies by a mean of 0.24 eV (31% of their mean size): 22 down and 14 up by over 0.1 eV, and at worst by 2.0. It moved 88 barriers by a mean of 0.29 eV (22% of their mean size): 22 down and 24 up by over 0.1 eV, and at worst by 2.5. It moved those 15 cases' mean barriers by a mean of 0.16 eV (12% of their mean size). Going from the one k-point to the mesh moved 1309 barriers of voids and vacancies by a mean of 0.05 eV (5% of their mean size), and a 3×3×3 mesh then moved 16 voids' barriers by a mean of 0.02 eV (1% of their mean size). VASP's r²SCAN, on the same structures, differed from 23 barriers by a mean of 0.005 eV (0.5% of their mean size). The test of a top's order left 13 voids' barriers unchanged, 12 of them in metallic glasses. Three more, in trial cells of nitrides, gave no comparison, as the repeat found a lower start. No larger cell was tried.", "the_host": {"cells": "3 periodic cells with no surface, chosen from four or five for a low energy and no strong Bragg peak, though so small a cell can be partly ordered or demixed. Learned potentials quenched them from the melt (NEP89, under 1 GPa, at about 100 K/ps; PET-MAD-S 1.6 at about 800 K/ps), with springs to keep hot anions from pairing. The learned PET-MAD-S 1.6 annealed each briefly and kept whichever of 380 or more local disturbances, swaps of unlike atoms among them, lowered it, and r²SCAN relaxed it to about zero stress. Such a glass can still settle further, and a deposited film can be more porous, less pure or crystalline.", "atoms_in_a_cell": {"C": 20, "N": 50, "Ti": 50}, "in_r²SCAN_without_spin": {"density_g_cm3": 4.28, "one_cell's_rough_bulk_modulus_GPa": 150, "states_at_the_Fermi_level_per_eV_and_atom": 0.25, "mean_Bader_charges_e": {"C": -0.75, "N": -1.59, "Ti": 1.89}}}, "over_the_voids": {"solution_energy_eV": {"count": 6, "mean": {"r²SCAN": 1.51, "PBEsol": 0.97, "RPBE": 1.72}, "r²SCAN's_standard_error": 0.32, "methods'_agreement_beyond_0.05_eV": {"on_each_member's_sign": {"agree": 5, "disagree": 1}, "on_each_pair's_order": {"agree": 14, "disagree": 1}}}, "barrier_eV": {"count": 6, "mean": {"r²SCAN": 1.55, "PBEsol": 1.48, "RPBE": 1.36}, "r²SCAN's_range": [0.69], "r²SCAN's_standard_error": 0.37, "methods'_agreement_beyond_0.05_eV": {"on_each_member's_sign": {"agree": 6, "disagree": 0}, "on_each_pair's_order": {"agree": 13, "disagree": 1, "too_close_to_tell": 1}}}, "top_over_the_element_eV": {"count": 6, "mean": {"r²SCAN": 3.06, "PBEsol": 2.46, "RPBE": 3.08}, "r²SCAN's_standard_error": 0.41, "methods'_agreement_beyond_0.05_eV": {"on_each_member's_sign": {"agree": 6, "disagree": 0}, "on_each_pair's_order": {"agree": 13, "disagree": 1, "too_close_to_tell": 1}}}}, "voids": [{"cell": 1, "doubts": ["Some of these results are doubtful; see the notes after them."], "solution_energy_eV": {"PBEsol": -0.08, "RPBE": 0.86}, "barrier_eV": {"r²SCAN": 0.82, "PBEsol": 0.9, "RPBE": 0.72}, "top_over_the_element_eV": {"PBEsol": 0.82, "RPBE": 1.58}, "end_over_start_eV": {"r²SCAN": 0.7, "PBEsol": 0.83, "RPBE": 0.58}, "log10_of_the_hop's_rate_per_s": {"100 °C": {"r²SCAN": 1.8, "PBEsol": 0.8, "RPBE": 3.1, "spread": 2.3}, "400 °C": {"r²SCAN": 7.0, "PBEsol": 6.4, "RPBE": 7.7, "spread": 1.3}}, "host_settled_by_eV": {"r²SCAN": 1.55}, "in_r²SCAN": {"start's_distance_from_the_void_Å": 1.3, "at_the_start": {"neighbours": {"C": {"count": 1, "shortest_Å": 2.2, "mean_Å": 2.2}, "N": {"count": 2, "shortest_Å": 2.16, "mean_Å": 2.17}, "Ti": {"count": 3, "shortest_Å": 2.89, "mean_Å": 3.15}}, "charge_e": 1.38, "volume_Å³": 20.8, "moment_μB": 0.0, "atoms_near": "N -1.88 -0.68 -0.83; N 0.99 -1.30 -1.44; C 0.00 1.75 -1.32; Ti -0.62 -1.04 -2.63; N -1.96 0.75 2.02; N 2.86 0.16 0.60; N 0.97 2.55 1.55; C 0.61 1.63 -2.62; C -0.74 2.89 -1.03; N -0.71 -3.11 0.24; Ti 2.74 -1.68 -0.34; Ti -0.60 -0.02 3.27; C -0.20 3.06 1.30; C -2.76 1.42 1.32; C -1.02 3.41 0.24; Ti -3.44 -0.54 0.82"}, "host_atoms_displaced_over_1_Å_at_the_start": {"C": 4, "N": 3, "Ti": 6}, "rise_in_the_cell's_pressure_on_insertion_GPa": -0.38, "estimated_change_at_a_relaxed_volume_eV": {"solution_energy": 0.05, "barrier": -0.07}, "at_the_top": {"neighbours": {"N": {"count": 2, "shortest_Å": 2.21, "mean_Å": 2.27}, "Ti": {"count": 6, "shortest_Å": 2.62, "mean_Å": 3.11}}, "charge_e": 0.74, "volume_Å³": 24.0, "moment_μB": 0.0}, "moving_most_across_the_top": "the guest", "at_the_end": {"neighbours": {"N": {"count": 2, "shortest_Å": 2.12, "mean_Å": 2.2}, "Ti": {"count": 6, "shortest_Å": 2.82, "mean_Å": 3.05}}, "charge_e": 0.69, "volume_Å³": 24.1, "moment_μB": 0.0}, "jump_Å": 1.9, "neighbours_left_behind": 3, "other_atoms_that_moved_over_1_Å": ["Ti 1.2"], "band": [[0.0, 0.0], [0.0, 0.06], [0.4, 0.23], [0.7, 0.57], [1.0, 0.77], [1.3, 0.81], [1.4, 0.7], [1.6, 0.61], [1.9, 0.6]], "other_bands'_tops_eV": ["1.02", "2.08 (unfinished)"], "moved_with_spin": false, "rise_in_the_cell's_pressure_from_start_to_top_GPa": 0.47}, "notes_on_the_results": {"doubts": ["The host settled by 1.6 eV around this guest, so its cell is no longer quite the one that other guests met."]}}, {"cell": 1, "solution_energy_eV": {"PBEsol": 2.25, "RPBE": 2.69}, "barrier_eV": {"PBEsol": 0.84, "RPBE": 0.85}, "top_over_the_element_eV": {"PBEsol": 3.09, "RPBE": 3.54}, "end_over_start_eV": {"RPBE": 0.5}, "log10_of_the_hop's_rate_per_s": {"100 °C": {"r²SCAN": 2.0, "PBEsol": 1.6, "RPBE": 1.4, "spread": 0.6}, "400 °C": {"r²SCAN": 7.1, "PBEsol": 6.9, "RPBE": 6.8, "spread": 0.3}}, "host_settled_by_eV": {"r²SCAN": 0.27}, "in_r²SCAN": {"start's_distance_from_the_void_Å": 1.4, "at_the_start": {"neighbours": {"C": {"count": 1, "shortest_Å": 2.13, "mean_Å": 2.13}, "N": {"count": 1, "shortest_Å": 2.21, "mean_Å": 2.21}, "Ti": {"count": 4, "shortest_Å": 2.66, "mean_Å": 2.79}}, "charge_e": 0.18, "volume_Å³": 24.0, "moment_μB": 0.0}, "host_atoms_displaced_over_1_Å_at_the_start": {"C": 2, "N": 1}, "rise_in_the_cell's_pressure_on_insertion_GPa": 2.36, "estimated_change_at_a_relaxed_volume_eV": {"solution_energy": -0.16, "barrier": -0.1}, "at_the_top": {"neighbours": {"C": {"count": 1, "shortest_Å": 2.11, "mean_Å": 2.11}, "Ti": {"count": 3, "shortest_Å": 2.69, "mean_Å": 2.86}}, "charge_e": -0.21, "volume_Å³": 29.9, "moment_μB": 0.0, "atoms_near": "C 1.86 -0.93 -0.36; Ti -2.44 -0.24 -1.10; Ti -1.14 1.72 1.73; C 2.48 -0.81 0.92; C -0.47 -2.55 1.03; C 2.36 -1.21 -1.55; N -1.43 -0.30 -2.72; N -2.50 0.44 1.86; Ti 1.71 0.28 2.69; N 0.54 -2.70 1.68; N 3.07 0.42 1.15; N -0.98 3.29 0.60; Ti 0.43 3.38 -0.72; N 0.09 1.50 3.20"}, "moving_most_across_the_top": "the guest", "at_the_end": {"neighbours": {"C": {"count": 2, "shortest_Å": 2.15, "mean_Å": 2.24}, "Ti": {"count": 5, "shortest_Å": 2.68, "mean_Å": 3.05}}, "charge_e": 0.04, "volume_Å³": 27.5, "moment_μB": 0.0}, "jump_Å": 2.26, "neighbours_left_behind": 3, "other_atoms_that_moved_over_1_Å": ["Ti 1.2", "C 1.2"], "band": [[0.0, 0.0], [0.2, 0.12], [0.5, 0.31], [0.6, 0.39], [0.8, 0.41], [1.2, 0.59], [1.6, 0.74], [1.9, 0.64], [2.1, 0.47], [2.3, 0.34]], "other_bands'_tops_eV": ["1.32 (unfinished)", "1.78 (unfinished)"], "moved_with_spin": false, "rise_in_the_cell's_pressure_from_start_to_top_GPa": 0.66}}, {"cell": 2, "solution_energy_eV": {"r²SCAN": 1.36, "PBEsol": 0.98, "RPBE": 1.52}, "barrier_eV": {"r²SCAN": 1.85, "PBEsol": 1.83, "RPBE": 1.82}, "top_over_the_element_eV": {"r²SCAN": 3.22, "PBEsol": 2.81, "RPBE": 3.34}, "end_over_start_eV": {"r²SCAN": 1.65, "PBEsol": 1.6, "RPBE": 1.57}, "log10_of_the_hop's_rate_per_s": {"100 °C": {"r²SCAN": -12.1, "PBEsol": -11.8, "RPBE": -11.7, "spread": 0.4}, "400 °C": {"r²SCAN": -0.7, "PBEsol": -0.6, "RPBE": -0.5, "spread": 0.2}}, "in_r²SCAN": {"start's_distance_from_the_void_Å": 0.5, "at_the_start": {"neighbours": {"N": {"count": 1, "shortest_Å": 2.21, "mean_Å": 2.21}, "Ti": {"count": 9, "shortest_Å": 2.65, "mean_Å": 3.06}}, "charge_e": -0.11, "volume_Å³": 24.7, "moment_μB": 0.0}, "host_atoms_displaced_over_1_Å_at_the_start": {}, "rise_in_the_cell's_pressure_on_insertion_GPa": 1.91, "estimated_change_at_a_relaxed_volume_eV": {"solution_energy": -0.1, "barrier": -0.02}, "at_the_top": {"neighbours": {"N": {"count": 2, "shortest_Å": 2.03, "mean_Å": 2.2}, "Ti": {"count": 4, "shortest_Å": 2.51, "mean_Å": 2.77}}, "charge_e": 0.4, "volume_Å³": 22.9, "moment_μB": 0.0, "atoms_near": "N -1.05 0.15 1.73; N -1.88 -1.03 -1.01; Ti 2.13 -1.26 -0.43; C -2.12 0.96 1.20; Ti 0.83 0.76 -2.38; Ti -1.63 2.25 -0.52; N -0.89 1.63 -2.19; N 2.63 0.38 -1.50; Ti 0.18 -1.12 2.87; N -1.15 -2.43 1.73; N 1.71 -2.04 1.83; N -0.03 -1.04 -3.05; N 1.16 -2.89 -0.86; Ti -2.32 -2.60 -0.02; Ti -1.91 -0.11 -2.96; Ti -3.57 -0.03 -0.45; Ti -1.04 1.73 2.98; Ti 0.55 -3.41 1.00"}, "moving_most_across_the_top": "the guest", "at_the_end": {"neighbours": {"N": {"count": 2, "shortest_Å": 2.07, "mean_Å": 2.07}, "Ti": {"count": 8, "shortest_Å": 2.59, "mean_Å": 3.07}}, "charge_e": 0.68, "volume_Å³": 20.5, "moment_μB": 0.0}, "jump_Å": 1.95, "neighbours_left_behind": 5, "other_atoms_that_moved_over_1_Å": [], "band": [[0.0, 0.0], [0.1, 0.06], [0.4, 0.42], [0.9, 1.26], [1.4, 1.84], [1.8, 1.73], [1.9, 1.68]], "other_bands'_tops_eV": ["1.84", "5.35 (unfinished)", "5.95 (unfinished)"], "moved_with_spin": false, "rise_in_the_cell's_pressure_from_start_to_top_GPa": 0.21}}, {"cell": 2, "doubts": ["Some of these results are doubtful; see the notes after them."], "solution_energy_eV": {"r²SCAN": 2.08, "PBEsol": 1.37, "RPBE": 2.27}, "barrier_eV": {"r²SCAN": 0.69, "PBEsol": 0.72, "RPBE": 0.6}, "top_over_the_element_eV": {"r²SCAN": 2.78, "PBEsol": 2.09, "RPBE": 2.87}, "end_over_start_eV": {"r²SCAN": 0.64, "PBEsol": 0.68, "RPBE": 0.54}, "log10_of_the_hop's_rate_per_s": {"100 °C": {"r²SCAN": 3.5, "PBEsol": 3.2, "RPBE": 4.8, "spread": 1.6}, "400 °C": {"r²SCAN": 8.0, "PBEsol": 7.7, "RPBE": 8.7, "spread": 1.0}}, "in_r²SCAN": {"start's_distance_from_the_void_Å": 0.9, "at_the_start": {"neighbours": {"N": {"count": 2, "shortest_Å": 2.06, "mean_Å": 2.1}, "Ti": {"count": 7, "shortest_Å": 2.78, "mean_Å": 3.19}}, "charge_e": 0.74, "volume_Å³": 23.0, "moment_μB": 0.0, "cell's_moment_μB": 0.6, "atoms_near": "N -1.46 0.50 -1.37; N 1.61 0.65 -1.24; Ti 1.52 2.32 0.03; N 1.64 1.30 1.86; C -2.50 1.15 -0.63; N -1.67 -0.72 2.22; Ti 2.90 -0.18 1.05; Ti -2.54 -1.68 0.65; N 1.70 -1.47 2.28; N -2.30 -1.91 -1.32; Ti 0.67 0.17 3.22; Ti -1.33 -1.02 -2.85; Ti 2.16 -1.17 -2.24; C -2.23 2.55 -0.53; Ti -0.28 -2.25 2.57; N 0.26 -2.21 -2.64; Ti -0.68 -3.25 -1.02; Ti 1.05 1.50 -2.98; N -3.49 0.38 -0.05; N -0.10 2.84 -2.21"}, "host_atoms_displaced_over_1_Å_at_the_start": {}, "rise_in_the_cell's_pressure_on_insertion_GPa": 1.07, "estimated_change_at_a_relaxed_volume_eV": {"solution_energy": -0.03, "barrier": -0.05}, "at_the_top": {"neighbours": {"C": {"count": 1, "shortest_Å": 2.54, "mean_Å": 2.54}, "N": {"count": 2, "shortest_Å": 2.22, "mean_Å": 2.27}, "Ti": {"count": 4, "shortest_Å": 2.63, "mean_Å": 2.96}}, "charge_e": 0.56, "volume_Å³": 23.3, "moment_μB": 0.0, "cell's_moment_μB": 0.7, "atoms_near": "N 1.91 0.29 1.08; N -1.03 -0.51 -2.03; C -2.13 0.11 -1.37; Ti 2.09 1.35 -0.84; C -1.81 1.52 -1.20; Ti 1.05 -0.90 2.54; N 2.14 -0.34 -1.93; N -1.39 -1.93 1.66; Ti -1.87 0.06 2.36; N -1.63 1.93 1.93; N -3.07 -0.68 -0.72; N 0.99 3.06 -0.35; Ti 3.10 -1.20 0.26; N 0.38 1.82 -2.89; Ti -2.16 -2.72 -0.02; N -0.32 0.09 3.52"}, "moving_most_across_the_top": "the guest", "at_the_end": {"neighbours": {"C": {"count": 1, "shortest_Å": 2.32, "mean_Å": 2.32}, "N": {"count": 2, "shortest_Å": 2.28, "mean_Å": 2.33}, "Ti": {"count": 4, "shortest_Å": 2.57, "mean_Å": 2.89}}, "charge_e": 0.89, "volume_Å³": 20.0, "moment_μB": 0.0, "cell's_moment_μB": 0.4}, "jump_Å": 2.11, "neighbours_left_behind": 7, "other_atoms_that_moved_over_1_Å": [], "band": [[0.0, 0.0], [0.3, 0.15], [0.8, 0.57], [1.3, 0.7], [1.6, 0.56], [1.8, 0.56], [2.1, 0.64]], "band's_warnings": ["neb_end_point"], "other_bands'_tops_eV": ["1.00", "1.13 (unfinished)", "1.45 (unfinished)"], "proposed_paths_that_gave_no_band": 1, "moved_with_spin": false, "rise_in_the_cell's_pressure_from_start_to_top_GPa": 0.62}, "notes_on_the_results": {"doubts": ["The end lies under 0.05 eV below the top, on the band or in the single points, so the guest may fall straight back."]}}, {"cell": 3, "solution_energy_eV": {"r²SCAN": 0.83, "PBEsol": 0.47, "RPBE": 1.2}, "barrier_eV": {"r²SCAN": 2.56, "PBEsol": 2.27, "RPBE": 2.08}, "top_over_the_element_eV": {"r²SCAN": 3.4, "PBEsol": 2.73, "RPBE": 3.28}, "end_over_start_eV": {"r²SCAN": 2.31, "PBEsol": 2.09}, "log10_of_the_hop's_rate_per_s": {"100 °C": {"r²SCAN": -21.7, "PBEsol": -17.7, "RPBE": -15.3, "spread": 6.4}, "400 °C": {"r²SCAN": -6.1, "PBEsol": -3.8, "RPBE": -2.5, "spread": 3.6}}, "in_r²SCAN": {"start's_distance_from_the_void_Å": 1.2, "at_the_start": {"neighbours": {"C": {"count": 1, "shortest_Å": 2.44, "mean_Å": 2.44}, "Ti": {"count": 6, "shortest_Å": 2.82, "mean_Å": 2.96}}, "charge_e": -0.69, "volume_Å³": 29.7, "moment_μB": 0.0}, "host_atoms_displaced_over_1_Å_at_the_start": {"C": 1, "N": 2, "Ti": 1}, "rise_in_the_cell's_pressure_on_insertion_GPa": 1.01, "estimated_change_at_a_relaxed_volume_eV": {"solution_energy": -0.02, "barrier": -0.13}, "at_the_top": {"neighbours": {"C": {"count": 1, "shortest_Å": 2.45, "mean_Å": 2.45}, "Ti": {"count": 6, "shortest_Å": 2.79, "mean_Å": 3.02}}, "charge_e": -0.2, "volume_Å³": 27.7, "moment_μB": 0.0, "atoms_near": "C 1.56 0.99 -1.61; N 1.83 0.37 1.83; N -2.37 -1.07 0.81; Ti 2.29 1.57 0.25; Ti -2.06 1.09 1.58; N 0.87 0.67 -2.68; Ti 2.09 -2.11 -0.40; N 0.35 -2.97 0.40; Ti -0.26 -1.06 -2.82; Ti -1.46 -2.87 -0.44; N -1.92 -1.69 -2.00; Ti -1.35 -1.66 2.47; N 1.17 -2.26 -2.21; Ti -3.30 -0.54 -1.01; N -0.73 2.43 2.47; Ti 1.14 1.68 2.94; N -1.26 -0.08 3.37"}, "moving_most_across_the_top": "the guest", "at_the_end": {"neighbours": {"C": {"count": 1, "shortest_Å": 2.56, "mean_Å": 2.56}, "N": {"count": 1, "shortest_Å": 2.1, "mean_Å": 2.1}, "Ti": {"count": 6, "shortest_Å": 2.69, "mean_Å": 3.02}}, "charge_e": 0.2, "volume_Å³": 25.0, "moment_μB": 0.0}, "jump_Å": 2.07, "neighbours_left_behind": 4, "other_atoms_that_moved_over_1_Å": ["N 1.8", "Ti 1.6", "N 1.3", "C 1.2"], "band": [[0.0, 0.0], [0.2, 0.25], [0.4, 0.42], [0.4, 0.9], [0.4, 1.66], [0.5, 1.59], [0.5, 1.49], [0.8, 2.08], [1.5, 2.49], [2.0, 2.3], [2.1, 2.25]], "other_bands'_tops_eV": ["3.75", "4.73", "4.75 (unfinished)"], "proposed_paths_that_gave_no_band": 1, "moved_with_spin": false, "rise_in_the_cell's_pressure_from_start_to_top_GPa": 1.48}}, {"cell": 3, "barrier_eV": {"PBEsol": 2.34, "RPBE": 2.1}, "end_over_start_eV": {"PBEsol": 1.36, "RPBE": 1.23}, "log10_of_the_hop's_rate_per_s": {"100 °C": {"r²SCAN": -22.0, "PBEsol": -18.7, "RPBE": -15.4, "spread": 6.6}, "400 °C": {"r²SCAN": -6.2, "PBEsol": -4.3, "RPBE": -2.6, "spread": 3.6}}, "in_r²SCAN": {"start's_distance_from_the_void_Å": 3.0, "at_the_start": {"neighbours": {"N": {"count": 3, "shortest_Å": 2.19, "mean_Å": 2.22}, "Ti": {"count": 4, "shortest_Å": 2.99, "mean_Å": 3.11}}, "charge_e": 0.85, "volume_Å³": 24.2, "moment_μB": 0.0, "cell's_moment_μB": 0.3, "atoms_near": "N 1.86 -0.92 0.70; N 0.14 0.37 2.16; N 0.90 -0.29 -2.06; Ti -0.98 -0.24 -2.82; Ti -0.32 -1.68 2.48; N -2.56 -0.65 -1.47; Ti -2.24 -2.05 -0.09; C 2.37 -1.94 -0.05; C -0.95 0.82 2.82; C -2.49 -1.00 1.78; N 1.73 2.51 -1.41; Ti 2.17 0.10 2.60; N -1.33 1.68 -2.69; Ti 2.32 0.98 -2.48; C -2.10 -0.07 2.89; Ti 1.93 -1.98 -2.29"}, "host_atoms_displaced_over_1_Å_at_the_start": {"N": 3, "Ti": 4}, "rise_in_the_cell's_pressure_on_insertion_GPa": 1.17, "estimated_change_at_a_relaxed_volume_eV": {"solution_energy": -0.03, "barrier": -0.4}, "at_the_top": {"neighbours": {"C": {"count": 2, "shortest_Å": 2.26, "mean_Å": 2.36}, "N": {"count": 1, "shortest_Å": 2.07, "mean_Å": 2.07}, "Ti": {"count": 5, "shortest_Å": 2.69, "mean_Å": 2.91}}, "charge_e": 0.6, "volume_Å³": 22.0, "moment_μB": 0.0}, "moving_most_across_the_top": "Ti, 2.7 Å from the guest", "at_the_end": {"neighbours": {"C": {"count": 2, "shortest_Å": 2.17, "mean_Å": 2.28}, "N": {"count": 1, "shortest_Å": 2.09, "mean_Å": 2.09}, "Ti": {"count": 4, "shortest_Å": 2.74, "mean_Å": 2.98}}, "charge_e": 0.91, "volume_Å³": 21.7, "moment_μB": 0.0}, "jump_Å": 3.12, "neighbours_left_behind": 5, "other_atoms_that_moved_over_1_Å": ["Ti 3.1", "N 1.5", "Ti 1.3", "N 1.3", "Ti 1.1", "N 1.1"], "band": [[0.0, 0.0], [0.4, 0.58], [1.4, 1.16], [1.4, 1.4], [1.4, 1.36], [1.4, 1.66], [1.4, 1.79], [2.2, 2.35], [2.6, 2.45], [3.0, 2.58], [3.1, 1.67]], "other_bands'_tops_eV": ["3.66 (unfinished)", "4.80 (unfinished)"], "moved_with_spin": false, "rise_in_the_cell's_pressure_from_start_to_top_GPa": 2.94}}], "run_times": ["a search for paths on the learned potential PET-MAD-S 1.6 (121 atoms): 6,897 s on 16 vCPUs (AMD EPYC).", "r²SCAN relaxations and elastic bands in our DFT code, for a guest in a void, 18 runs (121 atoms): 24 to 107 s each on one H100.", "searches for saddles and their ends with a learned potential, and not DFT, 8 runs (121 atoms): 36 to 142 s each on one shared H100.", "a search for paths on the learned potential PET-MAD-S 1.6, 2 runs (121 atoms): 1,252 to 1,849 s each on 4 vCPUs (AMD EPYC, Intel Xeon).", "searches for lower electronic states, and single points in r²SCAN, PBEsol and RPBE, in our DFT code, 8 runs (120 to 121 atoms): 27 to 148 s each on one H100.", "r²SCAN relaxation of an element's crystal in our DFT code (2 atoms): 18 s on 8 vCPUs (AMD EPYC).", "PBEsol relaxation of an element's crystal in our DFT code (2 atoms): 12 s on 8 vCPUs (AMD EPYC).", "RPBE relaxation of an element's crystal in our DFT code (2 atoms): 16 s on 8 vCPUs (AMD EPYC).", "searches for lower electronic states, and single points in r²SCAN, PBEsol and RPBE, in our DFT code, 3 runs (120 atoms): 31 to 37 s each on one H200."]}